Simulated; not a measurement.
{"step": "(EtCp)* + O* → cyclo[C(CHCH3)CHCHCHCH]* + OH*", "abbreviations": {"EtCp": "ethylcyclopentadienyl, C7H9"}, "face": "Rh(111)", "about": "Part of a network of reactions for the thermal atomic layer deposition of Rh on itself. The slab was cut from the crystal at rev-vdW-DF2's lattice (a = 3.811 Å), and is 6.6 Å thick, with its lowest 50% of atoms held. In rev-vdW-DF2's tests of this slab with Cl, CO and an adatom, a finer k-mesh than the energies' moved an energy of adsorption by up to 0.01 eV (0.6%), a wider cell (where the site was the same) by 0.04 eV (2.1%), and more held layers by 0.06 eV (3.0%), where the percentages are of those energies' mean size. The clean slab has no moment in rev-vdW-DF2, but r²SCAN+rVV10 has a magnetic state that is 3 meV an atom lower, which isn't used.", "method": "Plane-wave PAW DFT in our DFT code. rev-vdW-DF2 made the structures and vibrations, from starts that learned potentials proposed, and r²SCAN+rVV10, optB88-vdW and RPBE are single points on those structures. optB88-vdW is close kin to rev-vdW-DF2, so their agreement shows little, and RPBE has no dispersion, so it binds large fragments too weakly. A star marks what is adsorbed. Each fragment is alone in its cell on a clean face, where a film that grows is crowded and rough. Energies are electronic, with no zero-point energy unless they say so. The slab is Rh64, with its lowest 32 atoms held, in a cell of 1.01 nm² by 25 Å, with a dipole correction. Its k-mesh is 2×2 shifted for structures and 3×3 shifted for energies, which are extrapolated from a Gaussian smearing of 0.2 eV. Each energy had a search for lower electronic states. rev-vdW-DF2's also tested for a magnet, and the other methods have spin only where it found one. Wavenumbers are with the slab held still, so by the reduced mass the stretch of a bond to one of its atoms is too low, by up to about half where that atom is much the lighter. Reactants and products are each at their lowest found, and apart, from runs that aren't among those timed here. Atoms count as bonded within 1.22 times the sum of their covalent radii plus 0.1 Å, and hollows of different stacking aren't told apart.", "search": "The learned potential PET-MAD began 18 scans and 40 guesses with the bonds half made, and refined the lowest, which it also tried at 24 other places. Another learned potential climbed from 32 copies of the lowest tops. DFT tried 4 of the lowest paths, and a lower one may exist. Moves between sites and conformers are taken to be faster than the step. One calculator jumped between all these structures, which is the likely cause of any warning on its trajectory's energy.", "known_errors": ["Against 15 barriers of small molecules on Ru, Rh, Ir and NiAl, derived from measurements (three are those of functionals that match molecular beams, one of them RPBE), the mean absolute error was 0.41 eV (46% of the mean size) in rev-vdW-DF2, 0.50 (55%) in r²SCAN+rVV10, 0.35 (39%) in optB88-vdW and 0.16 (18%) in RPBE. On average rev-vdW-DF2 put the 7 from the gas 0.56 eV (77%) too low, the 5 splittings on the surface 0.29 eV (31%) too low and the 3 recombinations 0.28 eV (22%) too high. In rev-vdW-DF2, 29 differences between them of over 0.2 eV (0.87 on average) were 58% off, and 86% had the right sign. So rev-vdW-DF2 missed our pass mark (0.2 eV and 25%, with differences under 50% off and 85% right in sign). RPBE met it. Trends between faces are barely tested. No measured case had a halogen, a precursor or a large ligand, or was on Mo or a silicide.", "A random 162 steps were searched again on PET-MAD alone, about three times as hard and from another seed. In rev-vdW-DF2 its top was over 0.1 eV lower (about 14% of a typical barrier) in 24, and that much higher in 11. Only 10 of the lower ones were converged saddles that lead to the products, and those were at most 0.5 eV lower.", "As a test of the program alone, VASP made r²SCAN+rVV10 single points on the same structures for 1099 steps of smaller fragments without spin. Its barriers differed from our DFT code's by a mean 0.004 eV (0.6% of their mean size), and by at most 0.03."], "outcome": "The top is a saddle that was converged on DFT's forces, with a negative curvature along its mode. DFT relaxations from its two sides gave the structures before and after it. Those could stop at 0.05 eV/Å, so either may be a shelf and no true minimum.", "top_above_the_reactants_eV": {"rev-vdW-DF2": 1.08, "r²SCAN+rVV10": 1.16, "optB88-vdW": 1.08, "RPBE": 1.02, "range": "0.14 eV, 13% of their mean size (0.08 eV without RPBE)"}, "reaction_energy_eV": {"rev-vdW-DF2": -0.17, "r²SCAN+rVV10": -0.27, "optB88-vdW": -0.14, "RPBE": 0.03, "range": "0.30 eV, 197% of their mean size (0.13 eV without RPBE)", "signs": "too near zero to tell"}, "rates": {"about": "By transition-state theory, at kT/h over the highest in free energy of the top and the two sides, with no tunnelling, diffusion or count of equivalent paths. Where two fragments meet, a constant is per site, and is to be multiplied by both coverages. The adsorbate's atoms vibrate harmonically on a rigid slab, with imaginary modes and those under 50 cm⁻¹ raised to that, which understates the entropy of what is loosely bound.", "°C": [200, 300, 400], "forward": {"rev-vdW-DF2_zero_point_change_to_the_top_eV": -0.13, "rev-vdW-DF2_prefactor_over_the_top_at_300_°C_per_s": "6.5e+12", "log10_rate_constant_per_s": {"rev-vdW-DF2": [2.7, 4.5, 5.8], "r²SCAN+rVV10": [1.8, 3.8, 5.2], "optB88-vdW": [2.7, 4.5, 5.8], "RPBE": [3.3, 5.0, 6.2], "range": [1.5, 1.2, 1.0], "range_without_RPBE": [0.9, 0.7, 0.6]}}, "backward": {"rev-vdW-DF2_zero_point_change_to_the_top_eV": -0.11, "rev-vdW-DF2_prefactor_over_the_top_at_300_°C_per_s": "6.6e+12", "log10_rate_constant_per_s": {"rev-vdW-DF2": [0.7, 2.8, 4.3], "r²SCAN+rVV10": [-1.2, 1.2, 2.9], "optB88-vdW": [1.0, 3.1, 4.5], "RPBE": [3.3, 5.0, 6.2], "range": [4.5, 3.8, 3.3], "range_without_RPBE": [2.2, 1.9, 1.6]}}}, "in_rev-vdW-DF2": {"apart": {"(EtCp)*": "C to 1 Rh (×5)", "O*": "O to 3 Rh", "cyclo[C(CHCH3)CHCHCHCH]*": "C to 1 Rh (×5)", "OH*": "O to 3 Rh"}, "along_the_path": {"before": {"eV_against_the_top_on_the_structures_mesh": -1.06, "parting_C5–H7_Å": 1.1, "forming_H7–O17_Å": 2.44, "bonded": "C to 1 Rh (×5); O to 3 Rh"}, "top": {"eV_against_the_top_on_the_structures_mesh": 0.0, "parting_C5–H7_Å": 1.44, "forming_H7–O17_Å": 1.14, "bonded": "C to 1 Rh (×4); O to 3 Rh"}, "after": {"eV_against_the_top_on_the_structures_mesh": -0.06, "parting_C5–H7_Å": 1.78, "forming_H7–O17_Å": 1.01, "bonded": "C to 1 Rh (×4); O to 3 Rh"}}, "at_the_top": {"bonds_to_the_slab_Å": {"C9–Rh(s)": [2.19], "C11–Rh(s)": [2.22], "C13–Rh(s)": [2.09], "C15–Rh(s)": [2.18], "O17–Rh(s)": [2.07, 2.09, 2.11]}, "own_bonds_Å": {"C1–C5": 1.51, "C5–C8": 1.4, "C8–C9": 1.47, "C9–C11": 1.44, "C11–C13": 1.48, "C8–C15": 1.46, "C13–C15": 1.49}, "bader_charge_e": -0.69, "bader_charges_e": {"C1": 0.03, "C5": -0.12, "C8": -0.03, "C9": -0.09, "C11": -0.1, "C13": -0.08, "C15": -0.1, "O17": -0.92}, "work_function_eV": {"clean": 5.43, "with_it": 4.37}, "d_band_centre_of_the_bonded_atoms_when_clean_eV": -1.77, "largest_move_of_a_slab_atom_Å": 0.2, "wavenumbers_cm-1": "890i 62 107 120 131 164 220 244 288 330 363 383 429 462 566 589 621 651 744 786 802 831 846 886 892 929 960 994 996 1022 1048 1085 1158 1194 1230 1241 1279 1306 1338 1367 1434 1438 1525 2911 2960 3004 3006 3017 3034 3059 3084", "structure_Å": "C1 0.00 0.00 3.93; H2 0.07 0.76 4.73; H3 0.33 -0.96 4.34; H4 0.72 0.28 3.14; C5 -1.40 -0.11 3.37; H6 -2.12 -0.73 3.93; H7 -1.19 -1.08 2.34; C8 -1.97 0.94 2.63; C9 -3.41 1.10 2.34; H10 -4.15 0.41 2.75; C11 -3.64 2.50 2.12; H12 -4.57 3.01 2.40; C13 -2.35 3.21 2.05; H14 -2.23 4.16 2.58; C15 -1.30 2.16 2.20; H16 -0.33 2.43 2.63; O17 -0.99 -1.68 1.39; Rh(s) -3.72 1.39 0.20; Rh(s) -2.33 3.76 0.04; Rh(s) -0.98 1.46 0.16; Rh(s) -2.36 -0.94 0.00; Rh(s) -1.00 -3.31 0.04; Rh(s) 0.37 -0.91 0.04"}}, "run_times": ["a search for a fragment's poses with the learned potential PET-MAD (80 atoms): 483 s on 16 vCPUs (AMD EPYC).", "a search for a step's saddles with the learned potential PET-MAD (81 atoms): 4,279 s on 16 vCPUs (Intel Xeon).", "rev-vdW-DF2 search for a saddle and its ends in our DFT code, with the learned potential PET-MAD choosing the steps, 2 runs (81 atoms): 706 to 2,419 s each on 16 vCPUs (AMD EPYC, Intel Xeon).", "rev-vdW-DF2 relaxation of a slab in our DFT code (64 atoms): 27 s on 16 vCPUs (AMD EPYC).", "rev-vdW-DF2 single point on a slab in our DFT code, with a search for lower electronic states, 3 runs (64 to 81 atoms): 18 to 291 s each on 16 vCPUs (AMD EPYC).", "r²SCAN+rVV10 single point on a slab in our DFT code, with a search for lower electronic states, 2 runs (64 to 81 atoms): 101 to 272 s each on 16 vCPUs (AMD EPYC, Intel Xeon).", "optB88-vdW single point on a slab in our DFT code, with a search for lower electronic states, 2 runs (64 to 81 atoms): 40 to 57 s each on 16 vCPUs (AMD EPYC).", "RPBE single point on a slab in our DFT code, with a search for lower electronic states, 2 runs (64 to 81 atoms): 29 to 206 s each on 16 vCPUs (AMD EPYC, Intel Xeon).", "searches for saddles and their ends with a learned potential, and not DFT (81 atoms): 10 s on one shared H100.", "rev-vdW-DF2 force constants of an adsorbate by finite differences in our DFT code, 3 runs (81 atoms): 553 to 1,788 s each on 16 vCPUs (AMD EPYC, Intel Xeon)."]}